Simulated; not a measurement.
{"formula": "TmPO4", "space_group": "I4_1/amd", "property": "the elastic constants, and the bulk, shear and Young's moduli", "method": {"name": "small strains, starting from the crystal as relaxed in revPBE+D3", "program": "our DFT code", "run_in": "revPBE+D3", "as_run": ["Our DFT code strained the relaxed crystal, in revPBE+D3."], "in_general": "The cell is strained slightly along each independent direction, its atoms are relaxed, and the elastic constants are read from the stresses, in the ground state's own method and magnetic order. The moduli are Hill's means for a dense polycrystal at 0 K. They say how a perfect crystal gives at first, and nothing of when it yields or breaks. Our DFT code, VASP or ABINIT gives the forces and stresses, and our own scripts fit the constants to them. Outside our DFT code they also relax the atoms, and they correct VASP's stress for its cutoff.", "caveats": ["Our PAW files hold the 4f electrons of Tm in the core, as those of a trivalent ion, so its 4f moments and levels are left out unless a method treats that shell by name."]}, "notes": ["Our DFT code strained the relaxed crystal, in revPBE+D3."], "caution": "Some of these results are doubtful; see the notes after them.", "structure": {"origin_choice": 2, "cell": {"a": 6.825, "c": 5.988}, "sites": [["Tm", "4a", 0, 0.75, 0.125], ["P", "4b", 0, 0.25, 0.375], ["O", "16h", 0, 0.0727, 0.2126]], "relaxed_in": "revPBE+D3", "starting_structure": "a measured one from the Crystallography Open Database"}, "values": {"bulk_modulus_in_GPa": 152, "shear_modulus_in_GPa": 70, "Young's_modulus_in_GPa": 181}, "notes_on_the_results": {"notes": ["Elastic constants in GPa (atoms relaxed under strains of about 1%, x along a and y in the plane of a and b): C₁₁ = 291, C₁₂ = 29.4, C₁₃ = 98.8, C₃₃ = 366, C₄₄ = 81.7, C₆₆ = 20.1.", "A polycrystal, by Hill's mean: bulk modulus 152 GPa, shear modulus 69.7 GPa, Young's modulus 181 GPa, Poisson's ratio 0.30. The crystal is so anisotropic that the mean is only a rough guide, since Reuss's and Voigt's bounds put the shear modulus between 54.7 and 84.7 GPa."]}, "run_times": {"this_calculation": ["Our DFT code, revPBE+D3 relaxation in a fixed cell for the elastic constants, 4 runs (12 atoms, 5×5×5 k-mesh): from 9 s (4 steps) to 21 s (6 steps) on 4 vCPUs (AMD EPYC), summing to 59 s."]}}